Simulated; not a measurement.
{"title": "Selective deposition: binding and first reactions of Si(nPr)Cl₃ [trichloro(propyl)silane] on amorphous SiO₂ with 4.1 OH per nm²", "notation": "A star marks what is bound to the surface. nPr is propyl.", "series": [{"series": "Selective deposition: Si(nPr)Cl₃ [trichloro(propyl)silane] on each surface", "what_changes": "the surface"}, {"series": "Selective deposition: each inhibitor on amorphous SiO₂ with 4.1 OH per nm²", "what_changes": "the inhibitor"}], "method": {"slab": "The slab was cut from a glass that the learned potential PET-MAD-S 1.6 quenched from the melt, and that r²SCAN+rVV10 relaxed to zero stress. Its lower part is held, and the cut bonds there are capped with H or OH. That potential chose which silanols to condense, and annealed the top, and r²SCAN+rVV10 then chose among several forms. For this record DFT relaxed all but the 34 held atoms of the slab's 101 (Si₂₉H₁₂O₆₀), in a periodic cell of 12.05 by 12.04 Å at 91° (1.45 nm²) that is 32.5 Å high.", "dft": "Plane-wave PAW DFT, with a cutoff of 540 eV (around which the plane waves fade out), the Γ point alone, Gaussian smearing of 0.01 eV and a dipole correction. Each gas is one molecule in a box, at the same cutoff. Structures were converged on r²SCAN+rVV10's own forces, to 0.03 eV/Å unless a doubt says otherwise, by our optimiser, in which a learned potential only chooses the next point. Each energy is then a single point with a search for lower electronic states, magnetic ones included. The values in HSE06-D3(BJ), optB88-vdW, rev-vdW-DF2 and ωB97M-V are such single points on r²SCAN+rVV10's structures, and not those methods' own minima or saddles.", "search_for_poses": "Poses of the whole molecule were proposed by the learned potential PET-MAD-S 1.6.0 and another learned potential, from 240 starts and by brief heating. DFT relaxed 6 of the lowest. The bound state is the lowest that stayed whole, of those and of the reactions' own starts, and a lower one may exist.", "search_for_reactions": "The sorts of reaction were chosen by rule, from the molecule's groups and the face's sites. Each was searched with the potential PET-MAD (PET-MAD-S 1.6, learned from r²SCAN without spin), with D3(BJ) added, from many docked starts at a few sites of each kind and from the lowest poses, by climbing from half-made bonds and by driving them. A second search with a learned potential proposed further paths. DFT followed the likeliest paths of the likeliest sorts, going by their tops and by how firmly their products are held. A product is its own path's, and a lower one may lie at another site. A saddle has a negative curvature in DFT, and was followed down on both sides. No barrier was searched for between the gas, the bound state and a path's own start. A lower path, or another reaction altogether, may exist.", "warnings": "The optimiser's points go through the program's interface for dynamics, which can warn of a trajectory's energy whenever the search jumps to an unrelated structure. A real change of electronic state at a given structure shows against its single point, and is then listed as a doubt.", "states": "All of these are r²SCAN+rVV10's, unless a key names another method. An atom's number is its place in the cell, and a bonded neighbour is any atom within about 1.3 times the sum of the covalent radii, which at a saddle can be a mere contact. Energies count from the surface before the step, with any arriving gas far away. An imaginary wavenumber is from DFT's curvature along a direction that the optimiser's model gave, so its size is a lower limit. A slab's gap and edges are those of the whole thin slab at its k-points, surface states and underside included, so they aren't the material's own. Where a molecule has no bound empty level, its LUMO is a state of its box. The dipole is the whole cell's, and is positive where its positive end is on top. Lists of vibrations hold the other atoms still, and so can give a smaller imaginary one. Positions are those of the molecule and the atoms that hold it, with the vacuum along +z."}, "known_errors": ["This method's transition states missed our check against measurements: r²SCAN+rVV10 put 18 of 19, mostly of small molecules on silicon and metals, lower against the gas than experiments do, and was off by 0.38 eV on average (76% of their mean size, or 3.7 decades in a rate at 250 °C), and rev-vdW-DF2 by 0.30 eV (59%). A second check judged r²SCAN+rVV10's mean errors by pass marks that we fixed beforehand. Its measurements are mostly of small molecules, and its desorptions mostly of weakly bound ones, near 200 K. The 55 free-energy barriers to desorption from metals were 22% off, mostly too high, which passes, but is no better than guessing one value for all (rev-vdW-DF2 was 30% off, mostly too low, and misses). Without Au and Ag r²SCAN+rVV10's error is 32%, which would miss. The 31 on bare oxides and graphite were 18% off, which passes (rev-vdW-DF2 was 29% off, and misses). The 20 prefactors of desorption were 1.5 decades off, mostly too high, which only just passes, but is no better than guessing one value for all. The 16 free-energy barriers to a first reaction on metals were 26% off, mostly too low, which misses (rev-vdW-DF2 was 26% off, mostly too low, and misses). The 14 free-energy barriers to a layer's decomposition on metals were 51% off, mostly too high, which misses, and is no better than guessing one value for all (rev-vdW-DF2 was 50% off, and misses). The worst was four times too high, in a perfect layer that left its fragments no free site, and 3 more layers gave no value. The 10 chances that a precursor reacts at a collision were 4.2 decades off, too high in 8, which misses, and is no better than guessing one value for all (rev-vdW-DF2 was 4.0 decades off, too high in 8, and misses). About half of those references are our estimates from the dose that saturates a face, whereas the calculation is for its best site. The 12 chances that H₂ or CH₄ reacts at a collision with a metal were 1.6 decades off, too high in 12, which passes (rev-vdW-DF2 was 1.0 decades off, too high in 10, and passes). The 43 full layers' densities were 27% off, which misses. On metals the outcome was right for 42 of 43 molecules that react on heating, and 18 of 27 that leave whole, which misses. Another 5 of its slowest cases hadn't ended. No rate was checked for a precursor of Mo, Ru or Hf, on a native oxide, or for any precursor on a layer.", "In r²SCAN+rVV10, 39 bound states moved by 0.02 eV on average (1% of the binding), and by 0.2 eV at most. The tops of 34 fastest reactions moved by 0.11 eV (11% of the barrier): four were lower by 0.1 to 0.5 eV, and three were higher, the worst by 0.8 and 1.2 eV. Once a slower reaction's top fell by 0.5 eV, which made it the fastest. Both searches share their potentials and their rules for sites, so they can miss the same path.", "Outside the rates, energies are electronic ones, extrapolated to no smearing, with no zero-point, thermal or entropy terms and no spin–orbit coupling. They hold for this slab and coverage, and the slab's size wasn't varied for this case.", "The face is one ideal slab, without steps, defects or impurities other than any that its description names, and it carries one such molecule in each cell.", "These are calculated steps on ideal slabs, and no forecast of whether or where a film grows, even where the methods agree. A rule that we built on such steps called 22 of 50 published cases of selective deposition rightly (44%), where always saying “no selectivity” gets 25.", "The SiO₂ slab isn't in its lowest form. The values here count from the slab as it was prepared, unless they say otherwise."], "doubts": ["This is one patch of 1.5 nm² of one glass, whose sites differ from each other and from other patches'. It has strained small rings, and hollows about 5 Å deep."], "binding": {"value": {"quantity": "adsorption energy, which is negative where it binds. With its sign turned it's the barrier to desorption, if none lies in the way of adsorption", "eV": {"r²SCAN+rVV10": -0.82, "HSE06-D3(BJ)": -0.99, "optB88-vdW": -1.09, "rev-vdW-DF2": -0.78, "ωB97M-V": -0.88}, "agreement": "The slab's 5 methods with dispersion agree on the sign, and span 0.31 eV, or 38% of r²SCAN+rVV10's value."}, "relaxed_poses_above_the_lowest_in_r²SCAN+rVV10_eV": "0.00, 0.02, 0.05, 0.08, 0.21, 0.21. These are the relaxations' own energies, before any search for a lower magnetic state.", "held_by": "2 hydrogen bonds between its Cl and the face's H", "shortest_distances_Å": {"its Cl to the face's H": 2.34}, "states": {"the surface alone": {"bonded_neighbours_Å": {"H93": "O92 0.96", "H101": "O100 0.96"}, "bader_charges_e": {"H93": 0.61, "H101": 0.62}, "gap_eV": {"r²SCAN+rVV10": 6.22, "HSE06-D3(BJ)": 7.34}, "band_edges_from_the_vacuum_eV": {"r²SCAN+rVV10": {"highest_filled": -8.15, "lowest_empty": -1.93}, "HSE06-D3(BJ)": {"highest_filled": -9.09, "lowest_empty": -1.75}}, "dipole_e_Å": -0.49}, "the free molecule": {"bonded_neighbours_Å": {"Cl113": "Si102 2.04", "Cl114": "Si102 2.04", "Cl115": "Si102 2.04"}, "bader_charges_e": {"Cl113": -0.78, "Cl114": -0.78, "Cl115": -0.78}, "homo_lumo_gap_eV": {"r²SCAN+rVV10": 7.27, "HSE06-D3(BJ)": 7.79}}, "the bound molecule": {"bonded_neighbours_Å": {"H93": "O92 0.96", "H101": "O100 0.96", "Cl113": "Si102 2.02", "Cl114": "Si102 2.06", "Cl115": "Si102 2.06"}, "bader_charges_e": {"H93": 0.62, "H101": 0.63, "Cl113": -0.76, "Cl114": -0.77, "Cl115": -0.77, "sum over the atoms from the gas": 0.04}, "gap_eV": {"r²SCAN+rVV10": 6.06, "HSE06-D3(BJ)": 6.92}, "dipole_e_Å": -0.72}}, "vibrations": {"method": "r²SCAN+rVV10, harmonic, with imaginary wavenumbers written as negative", "moving_atoms": "C3H7Cl3Si", "zero_point_energy_less_the_reactants_eV": 0.02, "wavenumbers_per_cm": [3113, 3110, 3071, 3041, 3032, 3020, 3003, 1502, 1484, 1480, 1419, 1398, 1357, 1326, 1227, 1217, 1078, 1044, 1009, 911, 806, 769, 691, 579, 550, 470, 336, 288, 277, 228, 210, 173, 167, 129, 101, 83, 64, 60, 49, 43, 33, 29]}, "positions_Å": "O92 11.06 0.93 15.90; H93 11.99 0.72 16.01; O100 11.10 5.31 15.85; H101 11.86 4.78 16.11; Si102 14.89 2.39 16.86; C103 16.77 5.19 14.36; C104 16.01 4.64 15.57; C105 15.62 3.17 15.37; H106 16.20 5.06 13.45; H107 17.72 4.66 14.23; H108 16.99 6.25 14.49; H109 16.63 4.74 16.46; H110 15.11 5.24 15.74; H111 16.50 2.56 15.11; H112 14.91 3.06 14.54; Cl113 16.19 2.31 18.41; Cl114 13.22 3.42 17.50; Cl115 14.27 0.46 16.47"}, "reactions": [{"sort": "exchange of its Cl with the face's O–H", "equation": "O–H* + Si(nPr)Cl₃ → O–Si(nPr)Cl₂* + HCl", "reacting_bonds": {"where_the_path's_search_began": "at an OH bonded to one Si, with that group's own hydrogen", "bonds_to_form": ["H93–Cl114", "Si102–O92"], "bonds_to_break": ["O92–H93", "Si102–Cl114"]}, "outcome": "One saddle was found on the path. The product has a lower form, which a learned potential found and DFT relaxed, and the way to it wasn't calculated.", "values": [{"quantity": "barrier, from the bound molecule to the highest saddle", "eV": {"r²SCAN+rVV10": 1.28, "HSE06-D3(BJ)": 1.38, "optB88-vdW": 1.46, "rev-vdW-DF2": 1.29, "ωB97M-V": 1.34}, "agreement": "The slab's 5 methods with dispersion span 0.18 eV, or 14% of r²SCAN+rVV10's value."}, {"quantity": "energy of the highest saddle, from the reactants apart", "eV": {"r²SCAN+rVV10": 0.46, "HSE06-D3(BJ)": 0.39, "optB88-vdW": 0.36, "rev-vdW-DF2": 0.51, "ωB97M-V": 0.45}, "agreement": "The slab's 5 methods with dispersion agree on the sign, and span 0.15 eV, or 33% of r²SCAN+rVV10's value."}, {"quantity": "reaction energy with all the products on the surface, from the reactants apart", "eV": {"r²SCAN+rVV10": -0.98, "HSE06-D3(BJ)": -1.06, "optB88-vdW": -1.16, "rev-vdW-DF2": -0.9, "ωB97M-V": -0.99}, "agreement": "The slab's 5 methods with dispersion agree on the sign, and span 0.26 eV, or 27% of r²SCAN+rVV10's value."}, {"quantity": "reaction energy with the by-product in the gas, from the reactants apart", "eV": {"r²SCAN+rVV10": -0.51, "HSE06-D3(BJ)": -0.58, "optB88-vdW": -0.62, "rev-vdW-DF2": -0.44, "ωB97M-V": -0.56}, "agreement": "The slab's 5 methods with dispersion agree on the sign, and span 0.18 eV, or 35% of r²SCAN+rVV10's value."}, {"quantity": "the same, with the product in its settled form", "eV": {"r²SCAN+rVV10": -0.67, "HSE06-D3(BJ)": -0.76, "optB88-vdW": -0.78, "rev-vdW-DF2": -0.6, "ωB97M-V": -0.71}, "agreement": "The slab's 5 methods with dispersion agree on the sign, and span 0.18 eV, or 27% of r²SCAN+rVV10's value."}, {"quantity": "desorption energy of the by-product, which includes the surface's relaxation afterwards, with no barrier searched for", "eV": {"r²SCAN+rVV10": 0.48, "HSE06-D3(BJ)": 0.49, "optB88-vdW": 0.54, "rev-vdW-DF2": 0.46, "ωB97M-V": 0.43}, "agreement": "The slab's 5 methods with dispersion agree on the sign, and span 0.11 eV, or 23% of r²SCAN+rVV10's value."}], "states": [{"state": "the path's start", "is": "a minimum", "energy_eV": -0.41, "lengths_Å": {"H93–Cl114": 2.38, "Si102–O92": 3.84, "O92–H93": 0.96, "Si102–Cl114": 2.06}, "bonded_neighbours_Å": {"O92": "H93 0.96, Si71 1.61", "H93": "O92 0.96", "Si102": "C105 1.84, Cl115 2.03, Cl113 2.04, Cl114 2.06", "Cl114": "Si102 2.06"}, "bader_charges_e": {"O92": -1.46, "H93": 0.62, "Si102": 2.97, "Cl114": -0.77, "sum over the atoms from the gas": 0.03}, "gap_eV": {"r²SCAN+rVV10": 6.26, "HSE06-D3(BJ)": 7.27}, "dipole_e_Å": -0.03}, {"state": "the saddle", "is": "a saddle", "energy_eV": 0.46, "lengths_Å": {"H93–Cl114": 2.19, "Si102–O92": 1.95, "O92–H93": 0.97, "Si102–Cl114": 2.23}, "angles_deg": {"O92–H93–Cl114": 108, "Si102–Cl114–H93": 66, "H93–O92–Si102": 105, "Cl114–Si102–O92": 79}, "imaginary_wavenumber_per_cm": 30, "bonded_neighbours_Å": {"O92": "H93 0.97, Si71 1.69, Si102 1.95", "H93": "O92 0.97", "Si102": "C105 1.87, O92 1.95, Cl115 2.05, Cl113 2.17, Cl114 2.23", "Cl114": "Si102 2.23"}, "bader_charges_e": {"O92": -1.51, "H93": 0.64, "Si102": 2.95, "Cl114": -0.76}, "gap_eV": {"r²SCAN+rVV10": 5.32, "HSE06-D3(BJ)": 6.1}, "dipole_e_Å": -0.59}, {"state": "the path's end", "is": "a minimum", "energy_eV": -0.98, "lengths_Å": {"H93–Cl114": 1.31, "Si102–O92": 1.65, "O92–H93": 1.82, "Si102–Cl114": 3.89}, "bonded_neighbours_Å": {"O92": "Si71 1.63, Si102 1.65", "H93": "Cl114 1.31", "Si102": "O92 1.65, C105 1.84, Cl115 2.04, Cl113 2.05", "Cl114": "H93 1.31"}, "bader_charges_e": {"O92": -1.67, "H93": 0.38, "Si102": 3.07, "Cl114": -0.37}, "gap_eV": {"r²SCAN+rVV10": 6.18, "HSE06-D3(BJ)": 7.04}, "dipole_e_Å": -0.42}, {"state": "the surface after the step", "is": "a minimum", "lengths_Å": {"Si102–O92": 1.62}, "bonded_neighbours_Å": {"O92": "Si71 1.61, Si102 1.62", "Si102": "O92 1.62, C105 1.84, Cl115 2.04, Cl113 2.05"}, "bader_charges_e": {"O92": -1.68, "Si102": 3.08}, "gap_eV": {"r²SCAN+rVV10": 6.05, "HSE06-D3(BJ)": 6.89}, "band_edges_from_the_vacuum_eV": {"r²SCAN+rVV10": {"highest_filled": -7.89, "lowest_empty": -1.84}, "HSE06-D3(BJ)": {"highest_filled": -8.53, "lowest_empty": -1.64}}, "dipole_e_Å": -0.41}, {"state": "the leaving gas", "is": "a molecule of HCl", "lengths_Å": {"H93–Cl114": 1.28}, "bonded_neighbours_Å": {"H93": "Cl114 1.28", "Cl114": "H93 1.28"}, "bader_charges_e": {"H93": 0.29, "Cl114": -0.29}, "homo_lumo_gap_eV": {"r²SCAN+rVV10": 7.77, "HSE06-D3(BJ)": 8.29}}, {"state": "the settled product", "bonded_neighbours_Å": {"O92": "Si102 1.61, Si71 1.61", "Si102": "O92 1.61, C105 1.84, Cl113 2.04, Cl115 2.08"}, "bader_charges_e": {"O92": -1.69, "Si102": 3.08}, "gap_eV": {"r²SCAN+rVV10": 6.25, "HSE06-D3(BJ)": 7.11}, "dipole_e_Å": -0.35}], "vibrations_at_its_top": {"method": "r²SCAN+rVV10, harmonic, with imaginary wavenumbers written as negative", "moving_atoms": "C3H8Cl3OSi", "zero_point_energy_less_the_reactants_eV": 0.04, "wavenumbers_per_cm": [3576, 3096, 3092, 3068, 3048, 3021, 3017, 3004, 1500, 1493, 1486, 1432, 1399, 1359, 1333, 1237, 1213, 1140, 1078, 1043, 1018, 908, 827, 727, 722, 681, 570, 513, 438, 409, 375, 308, 301, 289, 266, 254, 208, 167, 119, 116, 112, 103, 82, 63, 33, 27, 9, -37]}, "positions_Å": {"the saddle": "Si71 10.24 0.67 14.40; O92 11.23 1.03 15.72; H93 11.66 1.90 15.67; Si102 11.52 0.42 17.55; C103 9.88 0.73 21.46; C104 10.01 0.94 19.96; C105 11.26 0.27 19.40; H106 10.74 1.15 21.99; H107 9.83 -0.33 21.71; H108 8.98 1.22 21.85; H109 9.12 0.53 19.46; H110 10.03 2.00 19.73; H111 11.24 -0.81 19.60; H112 12.16 0.68 19.87; Cl113 9.91 -0.94 17.05; Cl114 12.07 2.58 17.71; Cl115 13.27 -0.55 17.08", "the surface after the step": "Si71 10.30 0.70 14.45; O92 11.23 0.89 15.75; Si102 11.36 0.34 17.27; C103 9.98 3.90 19.03; C104 10.04 2.66 18.14; C105 11.25 1.77 18.44; H106 10.87 4.52 18.90; H107 9.93 3.62 20.08; H108 9.11 4.51 18.80; H109 9.12 2.09 18.25; H110 10.07 2.97 17.09; H111 11.23 1.40 19.47; H112 12.18 2.34 18.34; Cl113 9.84 -0.99 17.59; Cl115 13.13 -0.66 17.43"}}], "rates": {"about": "Rates are by transition-state theory, from each named method's energies on r²SCAN+rVV10's structures, with a value for each temperature. The spread is the range of the methods' logarithms. rev-vdW-DF2 and optB88-vdW are close kin, so their agreement shows little. Gases are ideal, with their translation, rigid rotation, symmetry number and spin. Calculated vibrations are r²SCAN+rVV10's harmonic ones, of the whole molecule and of the surface's light atoms that it engages. A small imaginary one counts as real, and any under 50 cm⁻¹ is raised to that. Every site is taken to cover 0.2 nm², to match the calculated one, to ignore its neighbours and to trap each molecule that strikes it while it's empty. Desorption follows from that by detailed balance. “At once” marks a constant over kT/h, about 10¹³ s⁻¹, where this theory fails and no spread is given. A reaction's rate is how fast an unreacted site is converted for good, if that were its only reaction. A product can fall back until its by-product leaves, or until a further step uses it up, which is assumed to take a second. Only the time that a site spends unreacted is counted, so a rate can exceed that step's. The rate includes the wait for a molecule, so it can't exceed the collisions, and methods that all reach that limit may still differ on the barrier. Tunnelling, other conformers and a weakly bound molecule's free gliding are left out, so the spread isn't the whole error. These are single steps on an ideal face, and not rates of growth.", "celsius": [150, 250, 350, 450], "gas_pressure_Pa": 10, "log10_collisions_with_a_site_per_second": [4.3, 4.2, 4.2, 4.2], "the_whole_molecule": {"vibrations": "calculated", "entropy_of_adsorption_J_per_mol_K_at_250_C_and_1_bar": -185, "desorption": {"log10_prefactor_per_second_at_250_C": 17.7, "arrhenius_activation_energy_eV_at_250_C": {"r²SCAN+rVV10": 0.71, "rev-vdW-DF2": 0.67, "optB88-vdW": 0.98, "HSE06-D3(BJ)": 0.87, "ωB97M-V": 0.77}, "log10_rate_constant_per_second": {"r²SCAN+rVV10": [9.2, 10.8, 11.9, 12.7], "rev-vdW-DF2": [9.7, 11.2, 12.2, 12.9], "optB88-vdW": [6.0, 8.2, 9.7, 10.8], "HSE06-D3(BJ)": [7.2, 9.3, 10.6, 11.5], "ωB97M-V": [8.5, 10.3, 11.4, 12.3], "spread": [3.7, 3.0, 2.5, 2.1]}}, "log10_share_of_sites_taken_if_it_did_not_react": {"r²SCAN+rVV10": [-4.9, -6.6, -7.7, -8.5], "rev-vdW-DF2": [-5.4, -7.0, -8.0, -8.8], "optB88-vdW": [-1.7, -4.0, -5.5, -6.6], "HSE06-D3(BJ)": [-3.0, -5.0, -6.4, -7.4], "ωB97M-V": [-4.2, -6.0, -7.2, -8.1], "spread": [3.7, 3.0, 2.5, 2.2]}}, "reactions": [{"equation": "O–H* + Si(nPr)Cl₃ → O–Si(nPr)Cl₂* + HCl", "vibrations": "calculated", "over_its_transition_state_from_the_bound_molecule": {"log10_prefactor_per_second_at_250_C": 11.4, "arrhenius_activation_energy_eV_at_250_C": {"r²SCAN+rVV10": 1.28, "rev-vdW-DF2": 1.29, "optB88-vdW": 1.45, "HSE06-D3(BJ)": 1.37, "ωB97M-V": 1.33}, "log10_rate_constant_per_second": {"r²SCAN+rVV10": [-3.8, -0.9, 1.1, 2.5], "rev-vdW-DF2": [-3.9, -1.0, 1.0, 2.4], "optB88-vdW": [-5.9, -2.6, -0.3, 1.3], "HSE06-D3(BJ)": [-4.9, -1.8, 0.3, 1.9], "ωB97M-V": [-4.5, -1.4, 0.6, 2.1], "spread": [2.1, 1.7, 1.4, 1.2]}}, "log10_reverse_rate_constant_per_second": {"r²SCAN+rVV10": [-6.6, -3.2, -0.8, 0.9], "rev-vdW-DF2": [-6.2, -2.8, -0.5, 1.1], "optB88-vdW": [-7.5, -3.9, -1.4, 0.3], "HSE06-D3(BJ)": [-6.7, -3.2, -0.9, 0.8], "ωB97M-V": [-6.6, -3.2, -0.8, 0.8], "spread": [1.3, 1.1, 0.9, 0.8]}, "desorption_of_its_by_product": {"log10_prefactor_per_second_at_250_C": 15.1, "arrhenius_activation_energy_eV_at_250_C": {"r²SCAN+rVV10": 0.39, "rev-vdW-DF2": 0.38, "optB88-vdW": 0.46, "HSE06-D3(BJ)": 0.4, "ωB97M-V": 0.35}, "log10_rate_constant_per_second": {"r²SCAN+rVV10": [10.4, 11.3, 11.9, 12.3], "rev-vdW-DF2": [10.6, 11.5, 12.0, 12.4], "optB88-vdW": [9.6, 10.7, 11.4, 11.9], "HSE06-D3(BJ)": [10.2, 11.2, 11.8, 12.2], "ωB97M-V": [10.9, 11.7, 12.2, 12.6], "spread": [1.3, 1.0, 0.8, 0.7]}}, "log10_chance_that_a_colliding_molecule_reacts_before_it_leaves": {"r²SCAN+rVV10": [-13.0, -11.7, -10.8, -10.2], "rev-vdW-DF2": [-13.6, -12.2, -11.2, -10.5], "optB88-vdW": [-11.8, -10.8, -10.1, -9.5], "HSE06-D3(BJ)": [-12.2, -11.1, -10.3, -9.7], "ωB97M-V": [-12.9, -11.7, -10.8, -10.1], "spread": [1.8, 1.4, 1.1, 1.0]}, "log10_rate_per_site_per_second": {"r²SCAN+rVV10": [-8.7, -7.5, -6.6, -6.0], "rev-vdW-DF2": [-9.3, -8.0, -7.0, -6.3], "optB88-vdW": [-7.6, -6.6, -5.9, -5.3], "HSE06-D3(BJ)": [-7.9, -6.8, -6.1, -5.5], "ωB97M-V": [-8.6, -7.4, -6.6, -6.0], "spread": [1.7, 1.4, 1.1, 1.0]}}]}, "run_times": ["placing of the adsorbate's starts, by geometry alone: 3 s on 4 vCPUs (Intel Xeon).", "relaxations with a learned potential, and not DFT, 2 runs (115 atoms): 2 to 43 s each on one shared H100.", "anneals by molecular dynamics, and relaxations with a learned potential, and not DFT, 2 runs (113 to 115 atoms): 27 to 61 s each on one shared H100.", "search for poses with the learned potential PET-MAD-S 1.6.0 and D3 (115 atoms): 1,874 s on 16 vCPUs (AMD EPYC).", "r²SCAN+rVV10 relaxation, with the learned potential PET-MAD choosing the steps, 11 runs (101 to 115 atoms): 36 to 78 s each on 16 vCPUs (AMD EPYC).", "r²SCAN+rVV10 single point, with a search for lower electronic states, 9 runs (101 to 115 atoms): 47 to 96 s each on 16 vCPUs (AMD EPYC, Intel Xeon).", "r²SCAN+rVV10 relaxation of a molecule in the DFT code, with the learned potential PET-MAD choosing the steps, 2 runs (2 to 14 atoms): 23 to 26 s each on 8 vCPUs (AMD EPYC, Intel Xeon).", "r²SCAN+rVV10 single point of a molecule in the DFT code, with a search for lower electronic states, 2 runs (2 to 14 atoms): 26 to 28 s each on 8 vCPUs (AMD EPYC).", "search for the step's paths with the learned potential PET-MAD and D3(BJ) (115 atoms): 6,190 s on 16 vCPUs (AMD EPYC).", "first guesses at the step's saddles with the learned potential PET-MAD and D3(BJ) (115 atoms): 438 s on 16 vCPUs (AMD EPYC).", "searches for saddles and their ends with a learned potential, and not DFT, 3 runs (115 atoms): 60 to 390 s each on one shared H100.", "turning groups about their bonds, with no energies: 3 s on 4 vCPUs (AMD EPYC).", "checks of the proposed structures with the learned potential PET-MAD and D3(BJ) (115 atoms): 1,044 s on 8 vCPUs (AMD EPYC).", "r²SCAN+rVV10 search for saddles and their ends in the DFT code, with the learned potential PET-MAD choosing the steps (115 atoms): 1,602 s on 16 vCPUs (AMD EPYC).", "rev-vdW-DF2 single point, with a search for lower electronic states, 3 runs (101 to 115 atoms): 30 to 71 s each on 16 vCPUs (AMD EPYC).", "optB88-vdW single point, with a search for lower electronic states, 3 runs (101 to 115 atoms): 29 to 70 s each on 16 vCPUs (AMD EPYC).", "HSE06-D3(BJ) single point, with a search for lower electronic states, 3 runs (101 to 115 atoms): 13 to 20 s each on one H200.", "ωB97M-V single point, with a search for lower electronic states, 3 runs (101 to 115 atoms): 31 to 37 s each on one H200.", "rev-vdW-DF2 single point of a molecule in the DFT code, with a search for lower electronic states, 2 runs (2 to 14 atoms): 21 to 30 s each on 8 vCPUs (AMD EPYC, Intel Xeon).", "optB88-vdW single point of a molecule in the DFT code, with a search for lower electronic states, 2 runs (2 to 14 atoms): 15 to 40 s each on 8 vCPUs (AMD EPYC, Intel Xeon).", "HSE06-D3(BJ) single point of a molecule in the DFT code, with a search for lower electronic states, 2 runs (2 to 14 atoms): 13 to 59 s each on 8 vCPUs (AMD EPYC).", "ωB97M-V single point of a molecule in the DFT code, with a search for lower electronic states, 2 runs (2 to 14 atoms): 49 to 204 s each on 8 vCPUs (AMD EPYC).", "rev-vdW-DF2 single points on 4 structures in the DFT code, with a search for lower electronic states (115 atoms): 210 s on 16 vCPUs (AMD EPYC).", "optB88-vdW single points on 4 structures in the DFT code, with a search for lower electronic states (115 atoms): 222 s on 16 vCPUs (AMD EPYC).", "HSE06-D3(BJ) single points on 4 structures in the DFT code, with a search for lower electronic states (115 atoms): 58 s on one H100.", "ωB97M-V single points on 4 structures in the DFT code, with a search for lower electronic states (115 atoms): 103 s on one H200.", "r²SCAN+rVV10 force constants by finite differences in the DFT code, 7 runs (101 to 115 atoms): 151 to 1,484 s each on 16 vCPUs (AMD EPYC, Intel Xeon).", "r²SCAN+rVV10 force constants by finite differences in the DFT code, 2 runs (2 to 14 atoms): 43 to 630 s each on 8 vCPUs (AMD EPYC)."]}